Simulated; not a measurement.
{"formula": "Y4InAl3", "space_group": "P4/mmm", "property": "optical response and colour of a metal", "method": {"name": "r²SCAN", "program": "dft", "known_error": "In our tests on 21 metals, its reflectance near 633 nm missed the measured one by 4 percentage points in the median, but by 19 to 28 in copper, TiN and AuAl₂, and in an earlier test by 38 in VN."}, "notes": ["The spectrum is that of independent particles, without local fields or spin–orbit coupling. The free electrons' damping isn't calculated, but taken as 0.1 eV. The transitions between bands are smeared by 0.1 eV, and their lifetimes, which would smooth peaks and dips, are left out.", "A reflectance is a flat surface's at normal incidence, and the colour is that of its mirror reflection in daylight. They and ε are means over polarisations. The film is free-standing and has that mean ε, and the sunlight is AM1.5G. The sphere is far smaller than the wavelength, and a value for a range is a mean over photon energy.", "The lowest plasmon is taken as the first energy at which ε₁ rises through zero with an ε₂ under 2, or under 5 if that zero is sharp. The strongest peak of energy loss can lie far higher. Over 8 eV ε₁ often grazes zero, so the plasmon can be many eV wide, and another zero could have counted. Its energy hasn't been tested against measurement."], "structure": {"cell": {"a": 3.627, "c": 14.694}, "sites": [["Y", "2g", 0, 0, 0.1346], ["Y", "2g", 0, 0, 0.3793], ["In", "1c", 0.5, 0.5, 0], ["Al", "1d", 0.5, 0.5, 0.5], ["Al", "2h", 0.5, 0.5, 0.2573]], "relaxed_in": "r²SCAN", "starting_structure": "a calculated one from the Alexandria database"}, "values": {"unscreened_plasma_energy_of_free_electrons_eV": 3.3, "least_unscreened_plasma_energy_over_polarisations_eV": 2.43, "polarisation_of_plasmon_and_onset": "across c", "lowest_plasmon_eV": 13.23, "interband_onset_eV": null, "reflectance_percent": {"450 nm": 60, "550 nm": 62, "633 nm": 61, "650 nm": 61}, "permittivity_at_633_nm": {"ε1": -2.5, "ε2": 30}, "interband_ε2": {"0.5 eV": 18, "0.75 eV": 15, "1 eV": 25, "1.25 eV": 33, "1.5 eV": 39, "2 eV": 29, "3 eV": 15, "5 eV": 4.3}, "plasmonic_quality_−ε1/ε2_at_633_nm": 0.08, "colour_CIELAB": {"L*": 83, "a*": -1, "b*": 1, "C*": 2}, "sunlight_absorbed_by_an_opaque_piece_percent": 41, "daylight_through_a_10_nm_film_percent": 17, "width_of_hyperbolic_range_eV": 0.0, "absorption_of_a_small_sphere_in_water_um2_per_um3": {"400 to 700 nm": 13, "700 to 1350 nm": 3.2}, "mean_interband_ε2_from_800_to_2500_nm": 25}, "ground_state": {"method": "r²SCAN", "program": "dft", "energy_above_hull_meV_per_atom": 57, "magnetic_order": "none"}, "notes_on_the_results": {"notes": ["The free electrons' plasma energy is 3.30 eV (3.7 across c and 2.4 along c). The plasmon is given for light polarised across c, where the crystal conducts best. That polarisation's ε₁ first rises through zero at 0.61 eV, but with an ε₂ of 13 that is too damped to count as a plasmon. The lowest zero that is sharp, or has little loss, is the plasmon at 13.23 eV.", "Up to 8 eV, the mean ε₂ of the transitions between bands has local peaks of 39 at 1.5 eV and 6.6 at 6.5 eV. For light polarised across c, the ε₂ of the transitions between bands is already over 1 at 0.3 eV, the lowest energy that is looked at, so no onset is given. A clear window, in which it stays under 1 just above the plasmon, is looked for only where the plasmon lies under 5 eV.", "The absorption of a small sphere of it in water has no strong, clear peak between 0.5 and 5 eV, but rises to 120 μm² per μm³ by 5 eV. The sphere's plasmon needs ε₁ near −3.5 and a small ε₂."]}, "run_times": {"this_property": ["r²SCAN single point with independent-particle optics (8 atoms, 288 k-points, 112 bands, k·p interpolation between the k-points): 1.7 min on 4 vCPUs (AMD EPYC)."]}}